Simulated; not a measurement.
{"what": "Modifying a surface, as before an etch: added HBr, on bare tetragonal SrTiO₃(001), TiO₂-ended", "coverage": "9 HBr molecules in the cell, which is 7.4 per nm², or 9/4 for each (1×1) cell of the unreconstructed face (a tetragonal cell, with twice the cubic one's area)", "series": "The coverage changes, through 1, 3, 6, 9 and 12 in the cell.", "method": "Plane-wave PAW DFT in our DFT code, with a smooth cutoff centred on 570 eV, a Γ-centred 2×2 mesh, a dipole correction, and Gaussian smearing of 0.02 eV, extrapolated to zero. Slabs and gases were relaxed in r²SCAN+rVV10. RPBE, rev-vdW-DF2 and HSE06 are single points on the r²SCAN+rVV10 structures and lattice, and of those only rev-vdW-DF2 has dispersion. The cell keeps the untreated lattice, so a modified layer can be strained. Energies have no zero-point, thermal or spin–orbit terms, and none is a barrier. Each slab's energy had a search for lower electronic states, spin-polarised ones included (a lighter one in HSE06). Each gas is the lowest of a few shapes, in each functional's own lowest spin, which needn't be the measured ground state.", "starting_surface": "Sr₁₆Ti₂₄O₆₄, over 121.1 Å². The slab was cut from the bulk crystal, with 5 planes, of which the lowest 2 are held. Its back is bare and relaxed. This slab is the plain cut of the crystal's low-temperature form, and leaves out any reconstruction of the real face.", "search": "Basin hopping with short anneals, on the learned potentials PET-MAD-XS and PET-MAD-S (1.6), which have no spin, tried 13,750 structures, with the added atoms on the surface, in its bonds and beneath it. From the lowest, 200 more were tried on another learned potential. The lowest structures at a neighbouring coverage (after a further search) and with other added elements were also tried here, first on a learned potential. The structure shown was missed by this coverage's own search, and made from the lowest with another element in the added one's place. The surface's own atoms could move, but none was added or lost. A structure didn't count if a molecule had come off (but for a hydride that hydrogen bonds hold), if two like added atoms had bonded, if one lay among the held atoms, or if it stood over 6 Å above the starting top. DFT calculated 23 of them and relaxed 16, with PET-MAD-S choosing the optimiser's steps. The lowest in this cell needn't be the real surface's form, nor one that it can reach.", "known_errors": "This surface's values haven't been checked against measurements. On elemental metals, r²SCAN+rVV10 overbound 14 measured adatoms by a mean 12% of their bonds (0.41 eV), and RPBE erred by 5%. Against nine measured enthalpies of reactions among main-group gases, the bare electronic energies were off by a mean 2% (0.16 eV) in r²SCAN+rVV10, 8% in RPBE, 5% in rev-vdW-DF2 and 2% in HSE06. Against four of tungsten's fluorides, which also lack spin–orbit coupling, r²SCAN+rVV10 overbound by a mean 7% (0.9 eV). Removal energies haven't been checked against measurements, and aren't etch rates. They can jump by several eV between coverages, with how well the hole heals. Of about 1,600 whose remaining atoms another calculation also reached, a fifth were over 10% lower with the rest in its lowest known form. RPBE's removal energies can be far below the others'. In one test each on Si, TiN and HfO₂, relaxing the slabs in RPBE at its own volume raised them by 1, 5 and 19% (up to 0.65 eV), which closed under a fifth of that difference. A second search, twice as hard and from another seed, ended over 0.05 eV a cell above or below the first in 3 of 78 plain overlayers, and in 33 of 76 rebuilt layers. Those 33 differed by a median 3% of the mean reaction energy (0.04 eV), and four by over 10%. On the same structures and one k-point, VASP differed from our DFT code by a mean 0.7% in both 173 reaction energies (0.01 eV) and 100 removal energies (0.03 eV). Lower structures can still have been missed. A rebuilt layer's shift of levels depends on the structure that its search ended in, which all the methods share. In 76 such layers a second search moved it by a mean 22% (0.24 eV) in r²SCAN+rVV10, and by up to 2 eV, with a change of sign. It moved 78 plain overlayers' shifts by a mean 4%, and seven of those by 0.05 to 0.5 eV.", "lowest_structure_in_r²SCAN+rVV10": "Back bonds broken in the cell: 8. Added atoms that lie beneath a neighbour, other than H on N, O or a halogen: 0. Atoms other than H, N, O, S and halogens that lie over 1.2 Å from the starting places that they best match: 2 Sr (up to 4.0 Å; 2 lifted by over 1.5 Å, and at most 4.0). Still whole: 1 of the 9 HBr.", "reaction_energies_eV (negative is downhill)": [{"reaction": "HBr(g) → HBr(surface, split or whole)", "mean_from_the_starting_surface": {"r²SCAN+rVV10": -1.53, "RPBE": -0.87, "rev-vdW-DF2": -1.33, "HSE06": -1.28}, "methods_on_its_sign": "they agree", "mean_from_6_to_9_in_the_cell": {"r²SCAN+rVV10": -1.01, "RPBE": -0.14, "rev-vdW-DF2": -0.84, "HSE06": -0.62}}], "taking_off_an_atom": {"about": "The energy to take one atom of the surface into the gas, alone or with ligands from within 5 Å. PET-MAD-S ranked up to 12 unlike atoms that have enough within that reach, mostly with only their own and the nearest others, and DFT relaxed what the easiest of those left behind. That had no further search, so each value is an upper bound on its reaction's energy in this cell. A lone atom was taken from a modified site. Bonds and moves are net changes, since a like atom can drop into the hole. Only these products were tried.", "from_this_surface": [{"leaves_as": "SrBr₂(g)", "its_unpaired_electrons_in_r²SCAN+rVV10": 0, "energy_eV": {"r²SCAN+rVV10": 3.92, "RPBE": 1.72, "rev-vdW-DF2": 3.51, "HSE06": 2.93}, "methods_on_the_sign": "they agree", "bonds_cut": {"Sr–O": 2, "Sr–Br": 4, "Br–H": 1, "Ti–Br": 1}, "net_bonds_gained_by_the_rest": {"Br–H": 1}, "its_ligands": "It had 2 of its 2 ligands already.", "atoms_tried": 2, "largest_move_of_the_rest_Å": 2.42}, {"leaves_as": "TiBr₄(g)", "its_unpaired_electrons_in_r²SCAN+rVV10": 0, "energy_eV": {"r²SCAN+rVV10": 4.49, "RPBE": 0.84, "rev-vdW-DF2": 3.8, "HSE06": 2.75}, "methods_on_the_sign": "they agree", "bonds_cut": {"Ti–O": 5, "Ti–Br": 4, "Sr–Br": 3, "Br–H": 1}, "net_bonds_gained_by_the_rest": {"Sr–O": 1, "O–H": 1}, "its_ligands": "It had 1 of its 4 ligands, but by the net change it left 1 of those behind, and took 4 from other atoms.", "atoms_tried": 8, "largest_move_of_the_rest_Å": 4.65}, {"leaves_as": "H₂O(g)", "its_unpaired_electrons_in_r²SCAN+rVV10": 0, "energy_eV": {"r²SCAN+rVV10": 2.22, "RPBE": 1.11, "rev-vdW-DF2": 1.9, "HSE06": 1.74}, "methods_on_the_sign": "they agree", "bonds_cut": {"Sr–O": 1, "Ti–O": 2, "O–H": 1}, "its_ligands": "It had 1 of its 2 ligands, and took 1 from other atoms.", "atoms_tried": 12, "largest_move_of_the_rest_Å": 0.77, "with_the_rest_in_its_lowest_known_form": {"about": "Another calculation reached a lower structure of the remaining atoms, by taking H₂O off the surface with added HBr (9 in the cell), in another structure of that surface. Getting there from this one may take several hops, which weren't calculated.", "energy_eV": {"r²SCAN+rVV10": 2.09, "RPBE": 2.3, "rev-vdW-DF2": 1.79, "HSE06": 2.38}}}]}, "the_modified_layer": {"about": "All in r²SCAN+rVV10, as means over each group. For the surface's own atoms, two numbers are the values before and after the modification. Bonds are judged by distance. A back bond joins two of the starting surface's atoms, other than H and terminal groups, and counts as broken once it's 25% longer or another atom has gone into it. ICOHP (more negative for a stronger covalent bond, and not a bond energy) and the bond order ICOBI come from our DFT code's own, still provisional projection, and compare only between bonds of the same elements. Bader's charges are left out where their basins are in doubt. Löwdin's depend on the projection, and show only trends. An H on an anion can lie near enough to Sr to count as bonded to it, here and in the removals, which is only a contact.", "added_atoms": [{"atoms": "4 Br, bonded to 1 Sr and 1 Ti", "height_over_those_Å": 1.52, "Bader_charge_e": -0.65, "Löwdin_charge_e": -0.46, "Br–Sr": {"length_Å": 2.992, "ICOHP_eV": -1.02, "ICOBI": 0.15}, "Br–Ti": {"length_Å": 2.606, "range_Å": [2.55, 2.67], "ICOHP_eV": -2.68, "ICOBI": 0.54}}, {"atoms": "2 Br, bonded to 1 Ti", "height_over_those_Å": 2.44, "Bader_charge_e": -0.54, "Löwdin_charge_e": -0.32, "Br–Ti": {"length_Å": 2.443, "ICOHP_eV": -3.78, "ICOBI": 0.86}}, {"atoms": "2 Br, bonded to 2 Sr and 1 Ti", "height_over_those_Å": 1.41, "Bader_charge_e": -0.72, "Löwdin_charge_e": -0.6, "Br–Sr": {"length_Å": 2.847, "ICOHP_eV": -1.18, "ICOBI": 0.15}, "Br–Ti": {"length_Å": 2.896, "ICOHP_eV": -1.47, "ICOBI": 0.28}}, {"atoms": "1 Br, bonded to 1 H and 1 Sr", "height_over_those_Å": 1.87, "Bader_charge_e": -0.16, "Löwdin_charge_e": -0.12, "Br–Sr": {"length_Å": 3.325, "ICOHP_eV": -0.72, "ICOBI": 0.1}, "Br–H": {"length_Å": 1.43, "ICOHP_eV": -6.83, "ICOBI": 0.92}}, {"atoms": "8 H, bonded to 1 O", "height_over_those_Å": 0.44, "Bader_charge_e": 0.6, "Löwdin_charge_e": 0.39, "H–O": {"length_Å": 0.973, "ICOHP_eV": -9.29, "ICOBI": 0.77}}, {"atoms": "1 H, bonded to 1 Br", "height_over_those_Å": -0.44, "Bader_charge_e": 0.17, "Löwdin_charge_e": 0.21, "H–Br": {"length_Å": 1.43, "ICOHP_eV": -6.83, "ICOBI": 0.92}}], "lowest_and_highest_added_atom_over_the_starting_top_Å": [-0.75, 5.44], "mean_distance_to_the_nearest_like_added_atom_Å": {"H": 3.26, "Br": 3.7}, "the_surface's_atoms": [{"atoms": "8 O, bonded to 1 H of the added atoms", "rise_Å": 0.09, "Bader_charge_e": [-1.25, -1.3], "change_of_Löwdin_charge_e": 0.03, "back_bonds_an_atom": {"before": 4.0, "kept": 4.0}, "kept_back_bonds": {"to": "Sr, Ti", "length_Å": [2.311, 2.506], "ICOHP_eV": [-2.65, -1.61], "ICOBI": [0.409, 0.212]}}, {"atoms": "1 lifted Sr, bonded to 4 Br of the added atoms", "rise_Å": 3.86, "Bader_charge_e": [1.62, 1.58], "change_of_Löwdin_charge_e": -0.06, "back_bonds_an_atom": {"before": 8.0, "kept": 4.0, "broken": 4.0}, "kept_back_bonds": {"to": "O", "length_Å": [2.671, 2.785], "ICOHP_eV": [-0.63, -0.46], "ICOBI": [0.073, 0.055]}}, {"atoms": "1 lifted Sr, bonded to 5 Br of the added atoms", "rise_Å": 3.97, "Bader_charge_e": [1.62, 1.57], "change_of_Löwdin_charge_e": -0.08, "back_bonds_an_atom": {"before": 8.0, "kept": 4.0, "broken": 4.0}, "kept_back_bonds": {"to": "O", "length_Å": [2.672, 2.844], "ICOHP_eV": [-0.63, -0.43], "ICOBI": [0.072, 0.05]}}, {"atoms": "8 Ti, bonded to 1 Br of the added atoms", "rise_Å": 0.02, "Bader_charge_e": [2.29, 2.28], "change_of_Löwdin_charge_e": -0.04, "back_bonds_an_atom": {"before": 5.0, "kept": 5.0}, "kept_back_bonds": {"to": "O", "length_Å": [1.929, 1.968], "ICOHP_eV": [-4.84, -4.48], "ICOBI": [0.776, 0.681]}}], "broken_back_bonds_in_the_cell": 8}, "levels_eV": {"about": "The edges are the highest filled and lowest empty levels on the mesh, from the vacuum over the top face. The whole slab's are often states of its untreated back, so the upper half's take only levels with a third or more of their weight above about the starting slab's middle, and can jump by 1 eV or more as a level crosses that share. They are a thin slab's, which may be surface states, and aren't the bulk's ionisation energy or electron affinity.", "edges": {"r²SCAN+rVV10": {"before": {"whole_slab": [-5.5, -3.78], "upper_half": [-5.5, -3.78]}, "after": {"whole_slab": [-6.57, -5.02], "upper_half": [-6.84, -5.02]}}, "HSE06": {"before": {"whole_slab": [-6.16, -3.3], "upper_half": [-6.16, -3.3]}, "after": {"whole_slab": [-7.28, -4.59], "upper_half": [-7.28, -4.59]}}}, "rise_of_the_vacuum_level_over_the_held_atoms'_potential": {"r²SCAN+rVV10": 1.07, "RPBE": 1.08, "rev-vdW-DF2": 0.88, "HSE06": 1.14}}, "other_structures": {"others_that_r²SCAN+rVV10_relaxed_to_within_0.01_to_0.2_eV_a_cell": 1, "some_with_other_sites_or_bonds (which needn't be the next lowest)": [{"r²SCAN+rVV10_energy_above_this_one_eV_a_cell": 0.2, "added_atoms": "8 Br bonded to 1 Ti; 8 H bonded to 1 O; 1 Br bonded to 1 H; 1 H bonded to 1 Br. Broken bonds of the surface's own: 0."}, {"r²SCAN+rVV10_energy_above_this_one_eV_a_cell": 0.64, "added_atoms": "8 H bonded to 1 O; 7 Br bonded to 1 Ti; 1 Br bonded to 1 H; 1 Br bonded to 2 Ti; 1 H bonded to 1 Br. Broken bonds of the surface's own: 4."}]}, "structure": {"about": "Relaxed in r²SCAN+rVV10, in Cartesian Å, and without its 40 deepest atoms.", "cell": [[11.005, 0.0, 0.0], [0.0, 11.005, 0.0], [0.0, 0.0, 27.0]], "added": ["Br 8.39 5.04 15.23", "H 8.41 3.68 14.79", "Br 0.12 5.69 12.53", "Br 5.58 5.73 12.53", "Br 8.16 2.46 12.37", "Br 2.66 2.50 12.35", "Br 8.25 8.39 12.29", "Br 2.74 8.38 12.28", "Br 0.08 10.96 12.23", "Br 5.57 10.95 12.23", "H 3.52 0.72 10.74", "H 9.02 0.71 10.74", "H 10.24 8.95 10.74", "H 4.74 8.96 10.73", "H 4.92 3.27 10.68", "H 10.44 3.26 10.67", "H 8.83 5.97 9.12", "H 3.36 6.00 9.03"], "others": ["Sr 8.37 5.40 11.92", "Sr 2.87 5.41 11.81", "O 9.95 3.79 10.02", "O 4.45 3.80 10.01", "O 7.15 4.33 9.89", "O 9.31 1.01 9.86", "O 3.81 1.01 9.86", "O 9.94 9.23 9.86", "O 1.63 4.32 9.86", "O 4.43 9.23 9.85", "Ti 0.14 0.04 9.79", "Ti 5.65 0.04 9.79", "O 9.35 6.48 9.76", "O 1.19 7.06 9.74", "O 6.69 7.07 9.74", "Ti 8.11 8.32 9.73", "Ti 2.61 8.33 9.73", "Ti 8.11 2.75 9.72", "Ti 2.60 2.74 9.71", "O 3.86 6.49 9.71", "Ti 0.19 5.53 9.64", "Ti 5.71 5.53 9.64", "O 7.09 9.82 9.63", "O 6.64 1.59 9.62", "O 1.58 9.82 9.62", "O 1.14 1.59 9.62", "O 8.37 2.72 7.91", "O 2.87 2.71 7.90", "O 10.86 11.00 7.89", "O 5.36 11.00 7.89", "O 10.98 5.42 7.88", "O 5.51 5.41 7.88", "O 8.35 8.33 7.87", "O 2.84 8.34 7.87", "Sr 5.47 8.23 7.73", "Sr 10.97 8.23 7.73", "Sr 10.96 2.77 7.69", "Sr 5.45 2.77 7.68", "Sr 2.75 0.01 7.68", "Sr 8.25 0.01 7.68", "O 1.40 1.38 5.96", "O 6.91 1.38 5.96", "O 6.84 9.63 5.94", "O 1.34 9.63 5.94", "Ti 8.24 8.13 5.92", "Ti 2.74 8.13 5.92", "Ti 10.97 10.95 5.90", "Ti 5.46 10.95 5.90", "Ti 10.97 5.45 5.89", "Ti 5.47 5.45 5.89", "Ti 2.73 2.79 5.89", "Ti 8.23 2.79 5.89", "O 9.65 1.43 5.87", "O 4.15 1.42 5.87", "O 4.10 9.67 5.86", "O 1.37 6.90 5.86", "O 9.60 9.68 5.86", "O 6.87 6.90 5.86", "O 4.19 6.94 5.85", "O 1.33 4.08 5.85", "O 9.70 6.94 5.85", "O 6.83 4.08 5.84", "O 4.14 4.14 5.82", "O 9.64 4.14 5.82"]}, "run_times": ["r²SCAN+rVV10 relaxation of the starting surface in our DFT code, with other functionals' single points (104 atoms): 1,175 s on 16 vCPUs (Intel Xeon).", "r²SCAN+rVV10 relaxations of a gas in our DFT code, with other functionals' single points, 4 runs (2 to 5 atoms): 189 to 800 s each on 8 vCPUs (AMD EPYC, AMD EPYC 9755).", "relaxations with the treatment undone, on the learned potential PET-MAD-S (1.6): 40 s on 16 vCPUs (Intel Xeon 6975P-C).", "HSE06 single points in our DFT code, from r²SCAN+rVV10's states, 2 runs (104 to 122 atoms): 51 to 165 s each on one H100.", "basin hopping on the learned potentials PET-MAD-XS and PET-MAD-S (1.6), 4 runs (122 atoms): 2,664 to 6,091 s each on 16 vCPUs (AMD EPYC, Intel Xeon).", "random changes to structures, with no calculation: 9 s on 4 vCPUs (AMD EPYC).", "relaxations with a learned potential, and not DFT, 4 runs (122 atoms): 2 to 14 s each on one shared H100.", "r²SCAN+rVV10 relaxations of a coverage's candidates in our DFT code, with other functionals' single points, 4 runs (122 atoms): 954 to 2,564 s each on 16 vCPUs (AMD EPYC, AMD EPYC 9755, Intel Xeon 6975P-C).", "r²SCAN+rVV10 relaxations of the surfaces that products leave behind, in our DFT code, with other functionals' single points (117 atoms): 5,010 s on 16 vCPUs (AMD EPYC 9755)."]}